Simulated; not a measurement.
{"material": "amorphous Hf₃₆Ta₂₉Al₁₈Zr₁₇ oxide", "nominal_atomic_percent": {"Al": 5.89, "Hf": 11.78, "O": 67.27, "Ta": 9.49, "Zr": 5.56}, "how_its_cells_were_made": "The learned potential PET-MAD-S 1.6 cooled 6 melts of about 102 atoms (starting temperature 4200 to 4500 K) at 91 to 99 K/ps, with its pressure corrected to DFT's, to 45% of their starting temperature, and then to 300 K in a few ps. VASP, in r²SCAN+rVV10 without spin, then relaxed each glass's atoms and volume at 0 K. Springs kept the hot anions from pairing. So fast a quench leaves more disorder than a real glass has, and the composition may really crystallise or unmix.", "cell": "Number 6 of 6. One cell's values scatter about the glass's.", "atoms_in_the_cell": {"Al": 6, "Hf": 12, "O": 70, "Ta": 10, "Zr": 6}, "structure": {"method": "A learned potential's quench, last relaxed in r²SCAN+rVV10 by our DFT code.", "cubic_cell_side_angstrom": 10.896, "positions_angstrom": {"Al": [[4.47, 8.36, 10.1], [4.89, 3.32, 10.71], [9.71, 0.76, 9.46], [7.82, 4.67, 10.47], [3.52, 8.15, 7.41], [4.65, 6.43, 5.68]], "Hf": [[4.18, 3.96, 7.76], [3.28, 1.96, 2.11], [7.61, 6.54, 3.22], [0.1, 1.65, 3.23], [3.07, 10.02, 4.08], [6.56, 8.89, 5.41], [2.02, 4.81, 3.43], [0.39, 9.12, 10.25], [2.69, 6.05, 10.58], [5.53, 9.78, 2.02], [7.16, 1.99, 8.78], [10.75, 6.77, 1.84]], "O": [[4.07, 0.24, 2.47], [0.91, 5.47, 5.05], [7.48, 9.9, 1.11], [7.97, 4.01, 8.81], [8.1, 8.39, 4.13], [5.42, 10.0, 4.13], [8.1, 4.4, 3.16], [8.63, 6.82, 1.46], [9.91, 10.18, 5.89], [9.2, 8.4, 10.12], [2.83, 8.93, 5.86], [5.95, 7.03, 4.46], [9.53, 2.31, 4.57], [9.63, 6.42, 3.73], [4.41, 2.48, 6.4], [3.62, 6.06, 4.15], [3.87, 1.74, 0.07], [1.03, 1.44, 6.26], [8.87, 4.68, 5.96], [3.92, 8.5, 2.81], [5.69, 0.51, 9.27], [0.21, 4.69, 2.29], [3.39, 7.29, 9.08], [5.95, 2.62, 4.01], [2.88, 6.65, 6.49], [0.06, 4.32, 8.04], [9.67, 0.06, 3.02], [5.15, 7.88, 6.67], [0.89, 3.22, 4.31], [1.4, 2.46, 1.67], [1.9, 0.84, 3.63], [4.72, 3.29, 1.68], [1.4, 6.89, 3.18], [9.27, 6.73, 7.94], [10.81, 7.83, 5.8], [6.25, 8.51, 9.74], [8.0, 0.02, 8.48], [6.65, 3.65, 0.34], [9.48, 4.55, 0.09], [1.04, 7.26, 0.25], [3.85, 4.54, 9.85], [5.19, 5.12, 6.68], [1.33, 4.52, 10.59], [5.95, 5.38, 2.46], [4.54, 9.81, 0.28], [10.58, 10.35, 8.66], [7.23, 6.27, 10.26], [5.45, 2.97, 8.99], [3.66, 0.61, 5.31], [7.15, 1.56, 1.98], [6.29, 7.82, 1.89], [5.65, 10.39, 6.71], [1.24, 9.15, 4.06], [3.07, 5.47, 1.72], [9.65, 1.85, 7.89], [0.12, 2.09, 9.99], [4.15, 9.53, 8.6], [10.06, 10.73, 0.18], [2.3, 3.55, 6.93], [0.66, 8.13, 8.55], [10.39, 8.66, 2.09], [7.14, 1.97, 6.77], [8.35, 1.53, 10.44], [4.28, 7.13, 0.5], [7.51, 0.07, 5.08], [2.08, 10.24, 10.38], [2.65, 1.41, 8.59], [9.8, 2.24, 1.69], [3.28, 3.16, 3.85], [7.72, 8.8, 7.16]], "Ta": [[4.51, 6.69, 2.42], [1.6, 7.38, 5.12], [2.61, 2.22, 5.47], [6.56, 3.37, 2.46], [7.7, 7.89, 0.14], [3.58, 0.27, 9.72], [9.26, 4.95, 7.73], [8.67, 0.58, 1.29], [6.44, 9.83, 8.3], [0.07, 3.44, 0.46]], "Zr": [[5.74, 1.13, 5.41], [10.03, 9.12, 4.01], [0.85, 2.42, 8.01], [8.96, 1.07, 6.04], [9.96, 8.72, 7.5], [9.99, 4.47, 4.32]]}}, "density": {"method": "The volume that VASP's r²SCAN+rVV10 gave after the learned potential's quench.", "known_error": "It was 4% from the measured density (root mean square) in 45 oxide glasses and dense films.", "g_per_cm3": 7.42}, "thermal_conductivity": {"method": "Calculated by the harmonic theory of Allen and Feldman, in r²SCAN+rVV10 without spin, by our plane-wave PAW DFT code. That relaxed the cell's atoms again at its volume, to 0.003 eV/Å, and found its force constants by perturbation theory, at 500 eV and Γ. They were interpolated to 4×4×4 wavevectors, with the long-ranged forces of the Born charges. A mode's diffusivity sums its couplings to the others by the heat flux, and we gave that sum's delta function a Gaussian's standard deviation of 1.1 meV, which is four spacings of the lower half of the modes. The modes have Bose–Einstein statistics, and the structure is frozen at every temperature. Anharmonicity, the long free paths of sound waves, any electrons' heat and a film's interfaces are left out.", "known_error": "It usually reads low, and it failed its check on films. For about 55 bulk oxide glasses at room temperature, it gave a median 0.8 of the measured value, and 0.65 to 1.1 for eight in ten. About a quarter of those were measured as diffusivities, which we multiplied by our own heat capacities. For 19 oxide and nitride films the median was 0.8 too, but that range was 0.5 to 1.6, and it predicted the changes between one laboratory's films no better than assuming none. In–Zn and In–Ga–Zn oxides read 0.45 to 0.75, and no oxide of Hf or Zr could be checked. Other temperatures are nearly unchecked, and the cold values can be much lower still, as Si₃N₄'s was at 100 K.", "at_300_k_w_per_m_k": 0.811, "along_x_y_and_z_at_300_k_w_per_m_k": [0.832, 0.833, 0.768], "by_temperature_w_per_m_k": {"100 K": 0.378, "150 K": 0.533, "200 K": 0.654, "250 K": 0.744, "300 K": 0.811, "400 K": 0.898, "500 K": 0.947, "600 K": 0.977}}, "dielectric_response": {"method": "Perturbation theory in r²SCAN+rVV10 by our DFT code, on a shifted 2×2×2 mesh, with the ions' part from the harmonic modes at Γ. One soft mode can dominate that part in a cell.", "known_error": "These weren't themselves checked against measurements. In 356 oxide cells both constants were a median 2% above those of a method in VASP, whose static constant erred by about 25% against measured oxides. That one was 1.6 to 1.8 times too high for five of nine films with much La or Zr, and only 0.4 to 0.6 of the four highest measured constants, those of Nb₂O₅, SrTa₂O₆, LaLuO₃ and a bismuth borate.", "electronic_dielectric_constant": 4.22, "static_dielectric_constant": 17.0, "mean_born_charges_e": {"Al": 3.15, "Hf": 4.96, "O": -2.41, "Ta": 5.83, "Zr": 5.32}}, "run_times": ["r²SCAN+rVV10 relaxation, perturbation theory with a field and Allen–Feldman sums in our DFT code (104 atoms): 709 s on 16 vCPUs (AMD EPYC)."]}